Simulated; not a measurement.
{"formula": "Zr2Pd2Cu2InGa", "space_group": "P-4m2", "property": "plasma frequency and Fermi velocity", "method": {"name": "r²SCAN", "program": "The DFT code and BoltzTraP2 26.3.1", "known_error": "In our tests on 28 metals, its plasma frequencies missed the measured ones by 13% in the median and were mostly too high, most of all in the magnets Fe and FeSn, at 1.7 and 2.6 times the measured."}, "notes": ["BoltzTraP2 interpolated the bands from 366 irreducible k-points. The sums over the Fermi surface are at 300 K, without spin–orbit coupling. The plasma frequency is Drude's, unscreened. All electrons are taken to have one mean free path λ, which isn't calculated. Correlations that make electrons heavier are left out."], "values": {"plasma_frequency_eV": 3.74, "rms_fermi_velocity_1e5_m_per_s": 4.98, "resistivity_times_mean_free_path_1e-16_ohm_m2": 18.4, "lowest_plasma_frequency_eV": 3.57, "highest_plasma_frequency_eV": 3.82, "resistivity_times_mean_free_path_along_best_axis_1e-16_ohm_m2": 17.5, "resistivity_times_mean_free_path_along_worst_axis_1e-16_ohm_m2": 20.4}, "structure": {"cell": {"a": 4.519, "c": 6.425}, "sites": [["Zr", "1a", 0, 0, 0], ["Zr", "1c", 0.5, 0.5, 0.5], ["Pd", "2g", 0, 0.5, 0.2632], ["Cu", "2g", 0, 0.5, 0.7371], ["In", "1b", 0.5, 0.5, 0], ["Ga", "1d", 0, 0, 0.5]], "relaxed_in": "r²SCAN", "starting_structure": "a calculated one from the Open Quantum Materials Database"}, "ground_state": {"method": "r²SCAN", "program": "dft", "energy_above_hull_meV_per_atom": 43, "magnetic_order": "none"}, "notes_on_the_results": {"notes": ["The plasma frequency is 3.82 eV in the ab plane and 3.57 along c, with a root mean square of 3.74. On their own k-mesh, these sums have 0.35 states per eV and atom at the Fermi level.", "The resistivity times λ is 17.5 × 10⁻¹⁶ Ω m² in the ab plane and 20.4 along c, with a harmonic mean of 18.4."]}, "run_times": {"this_property": ["r²SCAN single point with band energies, 2 runs (8 atoms, 360 k-points): 21 s (bands at 63 k-points) and 30 s (bands at 160 k-points) on 4 vCPUs (AMD EPYC).", "r²SCAN single point with band energies, 3 runs (8 atoms, 360 k-points): from 16 s (bands at 366 k-points) to 20 s (bands at 320 k-points) on 16 vCPUs (AMD EPYC), summing to 54 s.", "BoltzTraP2, band interpolation and Boltzmann transport, 3 runs (8 atoms, 6 bands): from 6 s (366 irreducible k-points) to 8 s (160 irreducible k-points) on 4 vCPUs (AMD EPYC), summing to 21 s.", "Together these used 19 vCPU-minutes."]}}